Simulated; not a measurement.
{"material": "amorphous La₀.₉Ti₀.₁O₁.₅₅ on 4H-SiC", "family": "amorphous insulators on GaN and silicon carbide", "design": {"channel": "4H-SiC", "host": "La", "guest": "Ti", "share": 0.1, "nitrogen": 0}, "what": "one periodic stack of amorphous La₀.₉Ti₀.₁O₁.₅₅ and 4H-SiC(0001), with two interfaces", "formula": "La30Ti3C120H24O63Si120", "method": "Quenched from the melt with the learned potential PET-MAD, and partly relaxed in r²SCAN with the channel's inner planes held. The barriers use this stack's line-up, HSE06 edges for the channel, and dielectric-dependent PBE0 edges for the vibrating glass. The channel is two mirrored halves, whose backs are capped with hydrogen and face each other across a gap.", "check_against_measurements": {"summary": "Barriers for holes were compared with 18 photoemission values from three groups, mostly of simple oxides on GaN. A change of insulator within one group's values was 0.63 eV off, against 1.03 eV for predicting no change, but among the metal oxides alone it was hardly better than predicting no change. Barriers for electrons failed the same check (1.6 eV off, no better than no change), and oxynitrides, the interface's own dipole and the other properties are unchecked.", "properties": {"barrier for holes": {"bar": "missed, with an error in a change of 0.63 eV, where 0.5 was allowed and predicting no change gives 1.03", "least_change_taken_as_resolved": "0.65 eV"}}, "failed": {"barrier for electrons": "an error in a change of 1.63 eV, against a bar of 0.50 and 1.60 for predicting no change"}}, "known_limit": "Against 12 measured cases on GaN and SiC, ten of this method's conduction edges were within about 0.8 eV, as often high as low. MgO's was about 3 eV too low, and that of an oxide of Al and Ti 1.5 eV too high. So a change in the barrier for electrons between insulators was no better than predicting none.", "caveats": ["By our own rule, a cell is partly crystallised if its cations' strongest Bragg peak is over half a perfect crystal's. Glassy ones have 0.15 to 0.4 of it, and some lie between.", "The hybrid's gaps of these glasses can miss those of real films by about 2 eV either way. Silica's is 9.9 eV against a measured 8.9 (Afanas'ev and Stesmans, 2000), and MgO's barriers on GaN are 2.3 eV for holes and 0.1 for electrons, against a measured 1.2 and 2.8 (Supardan and colleagues, 2019)."], "quench_ps": 13.8, "partly_crystallised": false, "strongest_bragg_peak_of_the_cations": 0.425, "barriers_ev": {"electrons": -0.806, "holes": 2.78}, "r2scan_gap_at_one_k_point_ev": 1.257, "largest_force_left_ev_angstrom": 0.5, "structure_from_learned_potential": {"lattice_angstrom": [[9.228, 5.328, 0.0], [-9.228, 5.328, 0.0], [0.0, 0.0, 46.064]], "sites_fractional": [["Si", 0.0023, 0.5014, 0.596], ["Si", 0.1644, 0.8369, 0.5946], ["Si", 0.9976, 0.0052, 0.5937], ["Si", 0.1709, 0.3341, 0.5943], ["Si", 0.3352, 0.6647, 0.5961], ["Si", 0.3281, 0.164, 0.5935], ["Si", 0.5006, 0.4961, 0.594], ["Si", 0.6635, 0.8312, 0.5956], ["Si", 0.4981, 0.9997, 0.5955], ["Si", 0.6646, 0.3311, 0.595], ["Si", 0.8345, 0.6728, 0.5957], ["Si", 0.8364, 0.1719, 0.5953], ["C", 0.1682, 0.6685, 0.5826], ["C", 0.3329, 0.9993, 0.5809], ["C", 0.1652, 0.1674, 0.5799], ["C", 0.336, 0.5013, 0.5811], ["C", 0.4985, 0.8329, 0.5819], ["C", 0.4989, 0.3301, 0.5807], ["C", 0.6665, 0.6668, 0.5815], ["C", 0.8285, 0.0007, 0.5814], ["C", 0.6666, 0.1662, 0.5817], ["C", 0.8338, 0.5021, 0.5828], ["C", 0.9988, 0.8364, 0.581], ["C", 0.0028, 0.3362, 0.5815], ["Si", 0.167, 0.6668, 0.5409], ["Si", 0.3333, 0.9996, 0.5402], ["Si", 0.1663, 0.1668, 0.5397], ["Si", 0.3338, 0.5005, 0.5402], ["Si", 0.4996, 0.8332, 0.5407], ["Si", 0.4999, 0.3327, 0.54], ["Si", 0.6668, 0.667, 0.5404], ["Si", 0.832, 0.0001, 0.5404], ["Si", 0.6665, 0.1663, 0.5405], ["Si", 0.8335, 0.5005, 0.5409], ["Si", 0.9996, 0.8337, 0.5402], ["Si", 0.0003, 0.3339, 0.5405], ["C", 0.1667, 0.5, 0.5267], ["C", 0.3333, 0.8333, 0.5267], ["C", 0.1667, 1.0, 0.5267], ["C", 0.3333, 0.3333, 0.5267], ["C", 0.5, 0.6667, 0.5267], ["C", 0.5, 0.1667, 0.5267], ["C", 0.6667, 0.5, 0.5267], ["C", 0.8333, 0.8333, 0.5267], ["C", 0.6667, 1.0, 0.5267], ["C", 0.8333, 0.3333, 0.5267], ["C", 0.0, 0.6667, 0.5267], ["C", 0.0, 0.1667, 0.5267], ["Si", 0.1667, 0.5, 0.4856], ["Si", 0.3333, 0.8333, 0.4856], ["Si", 0.1667, 1.0, 0.4856], ["Si", 0.3333, 0.3333, 0.4856], ["Si", 0.5, 0.6667, 0.4856], ["Si", 0.5, 0.1667, 0.4856], ["Si", 0.6667, 0.5, 0.4856], ["Si", 0.8333, 0.8333, 0.4856], ["Si", 0.6667, 1.0, 0.4856], ["Si", 0.8333, 0.3333, 0.4856], ["Si", 0.0, 0.6667, 0.4856], ["Si", 0.0, 0.1667, 0.4856], ["C", 0.1667, 0.6667, 0.4719], ["C", 0.3333, 0.0, 0.4719], ["C", 0.1667, 0.1667, 0.4719], ["C", 0.3333, 0.5, 0.4719], ["C", 0.5, 0.8333, 0.4719], ["C", 0.5, 0.3333, 0.4719], ["C", 0.6667, 0.6667, 0.4719], ["C", 0.8333, 0.0, 0.4719], ["C", 0.6667, 0.1667, 0.4719], ["C", 0.8333, 0.5, 0.4719], ["C", 0.0, 0.8333, 0.4719], ["C", 0.0, 0.3333, 0.4719], ["Si", 0.1667, 0.6667, 0.4309], ["Si", 0.3333, 0.0, 0.4309], ["Si", 0.1667, 0.1667, 0.4309], ["Si", 0.3333, 0.5, 0.4309], ["Si", 0.5, 0.8333, 0.4309], ["Si", 0.5, 0.3333, 0.4309], ["Si", 0.6667, 0.6667, 0.4309], ["Si", 0.8333, 0.0, 0.4309], ["Si", 0.6667, 0.1667, 0.4309], ["Si", 0.8333, 0.5, 0.4309], ["Si", 0.0, 0.8333, 0.4309], ["Si", 0.0, 0.3333, 0.4309], ["C", 1.0, 0.5, 0.4174], ["C", 0.1667, 0.8333, 0.4174], ["C", 0.0, 0.0, 0.4174], ["C", 0.1667, 0.3333, 0.4174], ["C", 0.3333, 0.6667, 0.4174], ["C", 0.3333, 0.1667, 0.4174], ["C", 0.5, 0.5, 0.4174], ["C", 0.6667, 0.8333, 0.4174], ["C", 0.5, 1.0, 0.4174], ["C", 0.6667, 0.3333, 0.4174], ["C", 0.8333, 0.6667, 0.4174], ["C", 0.8333, 0.1667, 0.4174], ["Si", 1.0, 0.5, 0.3763], ["Si", 0.1667, 0.8333, 0.3763], ["Si", 0.0, 0.0, 0.3763], ["Si", 0.1667, 0.3333, 0.3763], ["Si", 0.3333, 0.6667, 0.3763], ["Si", 0.3333, 0.1667, 0.3763], ["Si", 0.5, 0.5, 0.3763], ["Si", 0.6667, 0.8333, 0.3763], ["Si", 0.5, 1.0, 0.3763], ["Si", 0.6667, 0.3333, 0.3763], ["Si", 0.8333, 0.6667, 0.3763], ["Si", 0.8333, 0.1667, 0.3763], ["C", 0.1667, 0.6667, 0.3626], ["C", 0.3333, 0.0, 0.3626], ["C", 0.1667, 0.1667, 0.3626], ["C", 0.3333, 0.5, 0.3626], ["C", 0.5, 0.8333, 0.3626], ["C", 0.5, 0.3333, 0.3626], ["C", 0.6667, 0.6667, 0.3626], ["C", 0.8333, 0.0, 0.3626], ["C", 0.6667, 0.1667, 0.3626], ["C", 0.8333, 0.5, 0.3626], ["C", 0.0, 0.8333, 0.3626], ["C", 0.0, 0.3333, 0.3626], ["H", 0.1667, 0.6667, 0.3394], ["H", 0.3333, 0.0, 0.3394], ["H", 0.1667, 0.1667, 0.3394], ["H", 0.3333, 0.5, 0.3394], ["H", 0.5, 0.8333, 0.3394], ["H", 0.5, 0.3333, 0.3394], ["H", 0.6667, 0.6667, 0.3394], ["H", 0.8333, 0.0, 0.3394], ["H", 0.6667, 0.1667, 0.3394], ["H", 0.8333, 0.5, 0.3394], ["H", 0.0, 0.8333, 0.3394], ["H", 0.0, 0.3333, 0.3394], ["Si", 0.0035, 0.5042, 0.9993], ["Si", 0.1722, 0.8412, 0.0007], ["Si", 0.9984, 0.9964, 0.0011], ["Si", 0.1644, 0.334, 0.9989], ["Si", 0.3368, 0.6734, 0.9983], ["Si", 0.3282, 0.17, 0.0001], ["Si", 0.4982, 0.5005, 0.9999], ["Si", 0.6704, 0.8306, 0.0002], ["Si", 0.4997, 0.0071, 0.9991], ["Si", 0.6662, 0.3359, 0.9985], ["Si", 0.8422, 0.6695, 0.0003], ["Si", 0.8315, 0.1634, 0.9998], ["C", 0.1696, 0.6704, 0.0131], ["C", 0.3361, 0.0068, 0.0141], ["C", 0.1628, 0.1683, 0.0139], ["C", 0.3319, 0.5025, 0.0126], ["C", 0.5036, 0.8384, 0.0123], ["C", 0.4997, 0.3346, 0.013], ["C", 0.6693, 0.6646, 0.0134], ["C", 0.8327, 0.9989, 0.0141], ["C", 0.6676, 0.1701, 0.0129], ["C", 0.8346, 0.4995, 0.0131], ["C", 0.0034, 0.8345, 0.0149], ["C", 0.9987, 0.334, 0.0126], ["Si", 0.1672, 0.6671, 0.0543], ["Si", 0.334, 0.0013, 0.0548], ["Si", 0.166, 0.1672, 0.0547], ["Si", 0.3328, 0.5004, 0.0541], ["Si", 0.5005, 0.8343, 0.054], ["Si", 0.5002, 0.3335, 0.0543], ["Si", 0.6671, 0.6661, 0.0545], ["Si", 0.833, 0.9998, 0.0548], ["Si", 0.6667, 0.1674, 0.0542], ["Si", 0.8334, 0.4995, 0.0543], ["Si", 0.0006, 0.8333, 0.0551], ["Si", 0.9998, 0.3335, 0.0542], ["C", 0.1667, 0.5, 0.0682], ["C", 0.3333, 0.8333, 0.0682], ["C", 0.1667, 1.0, 0.0682], ["C", 0.3333, 0.3333, 0.0682], ["C", 0.5, 0.6667, 0.0682], ["C", 0.5, 0.1667, 0.0682], ["C", 0.6667, 0.5, 0.0682], ["C", 0.8333, 0.8333, 0.0682], ["C", 0.6667, 1.0, 0.0682], ["C", 0.8333, 0.3333, 0.0682], ["C", 0.0, 0.6667, 0.0682], ["C", 0.0, 0.1667, 0.0682], ["Si", 0.1667, 0.5, 0.1093], ["Si", 0.3333, 0.8333, 0.1093], ["Si", 0.1667, 1.0, 0.1093], ["Si", 0.3333, 0.3333, 0.1093], ["Si", 0.5, 0.6667, 0.1093], ["Si", 0.5, 0.1667, 0.1093], ["Si", 0.6667, 0.5, 0.1093], ["Si", 0.8333, 0.8333, 0.1093], ["Si", 0.6667, 1.0, 0.1093], ["Si", 0.8333, 0.3333, 0.1093], ["Si", 0.0, 0.6667, 0.1093], ["Si", 0.0, 0.1667, 0.1093], ["C", 0.1667, 0.6667, 0.123], ["C", 0.3333, 0.0, 0.123], ["C", 0.1667, 0.1667, 0.123], ["C", 0.3333, 0.5, 0.123], ["C", 0.5, 0.8333, 0.123], ["C", 0.5, 0.3333, 0.123], ["C", 0.6667, 0.6667, 0.123], ["C", 0.8333, 0.0, 0.123], ["C", 0.6667, 0.1667, 0.123], ["C", 0.8333, 0.5, 0.123], ["C", 0.0, 0.8333, 0.123], ["C", 0.0, 0.3333, 0.123], ["Si", 0.1667, 0.6667, 0.164], ["Si", 0.3333, 0.0, 0.164], ["Si", 0.1667, 0.1667, 0.164], ["Si", 0.3333, 0.5, 0.164], ["Si", 0.5, 0.8333, 0.164], ["Si", 0.5, 0.3333, 0.164], ["Si", 0.6667, 0.6667, 0.164], ["Si", 0.8333, 0.0, 0.164], ["Si", 0.6667, 0.1667, 0.164], ["Si", 0.8333, 0.5, 0.164], ["Si", 0.0, 0.8333, 0.164], ["Si", 0.0, 0.3333, 0.164], ["C", 1.0, 0.5, 0.1775], ["C", 0.1667, 0.8333, 0.1775], ["C", 0.0, 0.0, 0.1775], ["C", 0.1667, 0.3333, 0.1775], ["C", 0.3333, 0.6667, 0.1775], ["C", 0.3333, 0.1667, 0.1775], ["C", 0.5, 0.5, 0.1775], ["C", 0.6667, 0.8333, 0.1775], ["C", 0.5, 1.0, 0.1775], ["C", 0.6667, 0.3333, 0.1775], ["C", 0.8333, 0.6667, 0.1775], ["C", 0.8333, 0.1667, 0.1775], ["Si", 1.0, 0.5, 0.2186], ["Si", 0.1667, 0.8333, 0.2186], ["Si", 0.0, 0.0, 0.2186], ["Si", 0.1667, 0.3333, 0.2186], ["Si", 0.3333, 0.6667, 0.2186], ["Si", 0.3333, 0.1667, 0.2186], ["Si", 0.5, 0.5, 0.2186], ["Si", 0.6667, 0.8333, 0.2186], ["Si", 0.5, 1.0, 0.2186], ["Si", 0.6667, 0.3333, 0.2186], ["Si", 0.8333, 0.6667, 0.2186], ["Si", 0.8333, 0.1667, 0.2186], ["C", 0.1667, 0.6667, 0.2323], ["C", 0.3333, 0.0, 0.2323], ["C", 0.1667, 0.1667, 0.2323], ["C", 0.3333, 0.5, 0.2323], ["C", 0.5, 0.8333, 0.2323], ["C", 0.5, 0.3333, 0.2323], ["C", 0.6667, 0.6667, 0.2323], ["C", 0.8333, 0.0, 0.2323], ["C", 0.6667, 0.1667, 0.2323], ["C", 0.8333, 0.5, 0.2323], ["C", 0.0, 0.8333, 0.2323], ["C", 0.0, 0.3333, 0.2323], ["H", 0.1667, 0.6667, 0.2556], ["H", 0.3333, 0.0, 0.2556], ["H", 0.1667, 0.1667, 0.2556], ["H", 0.3333, 0.5, 0.2556], ["H", 0.5, 0.8333, 0.2556], ["H", 0.5, 0.3333, 0.2556], ["H", 0.6667, 0.6667, 0.2556], ["H", 0.8333, 0.0, 0.2556], ["H", 0.6667, 0.1667, 0.2556], ["H", 0.8333, 0.5, 0.2556], ["H", 0.0, 0.8333, 0.2556], ["H", 0.0, 0.3333, 0.2556], ["La", 0.5196, 0.607, 0.6664], ["Ti", 0.2817, 0.5166, 0.732], ["O", 0.8403, 0.54, 0.9065], ["O", 0.5178, 0.3922, 0.9045], ["O", 0.1574, 0.3324, 0.9627], ["La", 0.1844, 0.8487, 0.8036], ["O", 0.6245, 0.9131, 0.7378], ["O", 0.406, 0.5258, 0.7629], ["La", 0.0791, 0.4565, 0.7918], ["La", 0.8224, 0.5071, 0.6619], ["O", 0.5053, 0.0184, 0.6891], ["La", 0.6199, 0.7805, 0.8554], ["La", 0.461, 0.2011, 0.6633], ["O", 0.2509, 0.6599, 0.7584], ["O", 0.6528, 0.8216, 0.6316], ["O", 0.8251, 0.1506, 0.964], ["La", 0.0472, 0.1272, 0.931], ["O", 0.9898, 0.0171, 0.6285], ["La", 0.1533, 0.5013, 0.8622], ["O", 0.7507, 0.8188, 0.6914], ["La", 0.0467, 0.6157, 0.7269], ["La", 0.2925, 0.8031, 0.6621], ["O", 0.8642, 0.6731, 0.965], ["O", 0.6137, 0.2171, 0.7453], ["La", 0.6822, 0.6071, 0.9332], ["La", 0.9135, 0.0695, 0.8057], ["O", 0.7092, 0.6859, 0.7487], ["O", 0.2353, 0.0445, 0.6957], ["O", 0.6593, 0.3234, 0.6307], ["O", 0.8464, 0.1868, 0.6312], ["La", 0.6721, 0.404, 0.8701], ["O", 0.1855, 0.3316, 0.8892], ["O", 0.6783, 0.8173, 0.9647], ["O", 0.346, 0.6849, 0.9627], ["La", 0.4882, 0.7756, 0.782], ["O", 0.8397, 0.688, 0.6316], ["Ti", 0.7916, 0.1509, 0.869], ["La", 0.4045, 0.0158, 0.7336], ["La", 0.6046, 0.1978, 0.8007], ["O", 0.6584, 0.0513, 0.8398], ["O", 0.3324, 0.4065, 0.7081], ["La", 0.6092, 0.929, 0.9346], ["O", 0.1866, 0.8581, 0.9658], ["O", 0.6027, 0.4489, 0.6874], ["O", 0.8906, 0.401, 0.7017], ["La", 0.7056, 0.0114, 0.6627], ["O", 0.9114, 0.0721, 0.8553], ["O", 0.0468, 0.9458, 0.8168], ["O", 0.4287, 0.9668, 0.7848], ["O", 0.9887, 0.9806, 0.9661], ["Ti", 0.7564, 0.854, 0.7306], ["O", 0.4062, 0.6425, 0.8287], ["O", 0.0086, 0.7076, 0.7698], ["O", 0.3118, 0.1767, 0.9651], ["La", 0.0078, 0.9023, 0.6645], ["O", 0.1007, 0.6291, 0.8246], ["O", 0.0969, 0.3752, 0.7411], ["O", 0.4303, 0.2386, 0.8353], ["O", 0.0437, 0.7167, 0.6855], ["O", 0.3147, 0.1546, 0.6285], ["La", 0.8381, 0.3292, 0.9325], ["La", 0.3226, 0.5137, 0.9299], ["O", 0.6559, 0.5928, 0.841], ["O", 0.0082, 0.5104, 0.9633], ["O", 0.8218, 0.0978, 0.9069], ["La", 0.0644, 0.3599, 0.6645], ["O", 0.6645, 0.3378, 0.9622], ["O", 0.1938, 0.0522, 0.902], ["O", 0.3414, 0.6605, 0.6322], ["La", 0.5485, 0.4168, 0.7385], ["La", 0.4302, 0.1643, 0.9282], ["O", 0.918, 0.0066, 0.7483], ["O", 0.0052, 0.5001, 0.632], ["O", 0.8496, 0.2482, 0.784], ["O", 0.6308, 0.4337, 0.7879], ["O", 0.4996, 0.022, 0.9633], ["La", 0.4249, 0.4298, 0.8127], ["O", 0.9364, 0.1438, 0.6917], ["O", 0.1947, 0.6157, 0.9037], ["O", 0.647, 0.1965, 0.895], ["La", 0.8188, 0.1991, 0.7326], ["O", 0.1826, 0.3381, 0.6294], ["O", 0.4914, 0.5, 0.9643], ["La", 0.1811, 0.1466, 0.8598], ["O", 0.4936, 0.9977, 0.6314], ["O", 0.2615, 0.6162, 0.6999], ["La", 0.1489, 0.1609, 0.7255], ["O", 0.1561, 0.3187, 0.8171], ["O", 0.7119, 0.8368, 0.8042], ["La", 0.0744, 0.7123, 0.9309], ["O", 0.3394, 0.187, 0.752], ["O", 0.1575, 0.8448, 0.6302], ["O", 0.8907, 0.3401, 0.8585], ["O", 0.5051, 0.4848, 0.6293], ["La", 0.8064, 0.6816, 0.7964], ["O", 0.559, 0.7222, 0.9036]]}, "structure_after_r2scan": {"lattice_angstrom": [[9.228, 5.328, 0.0], [-9.228, 5.328, 0.0], [0.0, 0.0, 46.064]], "sites_fractional": [["Si", 0.0042, 0.4989, 0.5951], ["Si", 0.1657, 0.8323, 0.5945], ["Si", 0.9928, 0.0016, 0.5944], ["Si", 0.1671, 0.3297, 0.5936], ["Si", 0.3329, 0.6622, 0.5958], ["Si", 0.3251, 0.1594, 0.595], ["Si", 0.4965, 0.4929, 0.5946], ["Si", 0.6623, 0.8318, 0.5957], ["Si", 0.5, 0.002, 0.595], ["Si", 0.6698, 0.3348, 0.5948], ["Si", 0.8314, 0.6695, 0.5964], ["Si", 0.835, 0.1713, 0.5944], ["C", 0.168, 0.6661, 0.5817], ["C", 0.3321, 0.998, 0.5811], ["C", 0.1631, 0.1629, 0.5805], ["C", 0.3335, 0.4983, 0.5811], ["C", 0.4974, 0.8323, 0.5822], ["C", 0.4976, 0.3277, 0.5818], ["C", 0.6638, 0.6649, 0.5823], ["C", 0.8272, 0.9993, 0.5812], ["C", 0.667, 0.1677, 0.5812], ["C", 0.8364, 0.5034, 0.5824], ["C", 0.9981, 0.8343, 0.5821], ["C", 0.0018, 0.3338, 0.5806], ["Si", 0.1671, 0.6664, 0.5405], ["Si", 0.3332, 0.9997, 0.5403], ["Si", 0.166, 0.1656, 0.54], ["Si", 0.3335, 0.5001, 0.5402], ["Si", 0.4994, 0.833, 0.5407], ["Si", 0.4992, 0.3317, 0.5405], ["Si", 0.6663, 0.6665, 0.5407], ["Si", 0.8317, 0.9997, 0.5403], ["Si", 0.6665, 0.1666, 0.5403], ["Si", 0.8342, 0.501, 0.5408], ["Si", 0.9995, 0.8333, 0.5406], ["Si", 0.0003, 0.3334, 0.54], ["C", 0.1667, 0.5, 0.5267], ["C", 0.3333, 0.8333, 0.5267], ["C", 0.1667, 1.0, 0.5267], ["C", 0.3333, 0.3333, 0.5267], ["C", 0.5, 0.6667, 0.5267], ["C", 0.5, 0.1667, 0.5267], ["C", 0.6667, 0.5, 0.5267], ["C", 0.8333, 0.8333, 0.5267], ["C", 0.6667, 1.0, 0.5267], ["C", 0.8333, 0.3333, 0.5267], ["C", 0.0, 0.6667, 0.5267], ["C", 0.0, 0.1667, 0.5267], ["Si", 0.1667, 0.5, 0.4856], ["Si", 0.3333, 0.8333, 0.4856], ["Si", 0.1667, 1.0, 0.4856], ["Si", 0.3333, 0.3333, 0.4856], ["Si", 0.5, 0.6667, 0.4856], ["Si", 0.5, 0.1667, 0.4856], ["Si", 0.6667, 0.5, 0.4856], ["Si", 0.8333, 0.8333, 0.4856], ["Si", 0.6667, 1.0, 0.4856], ["Si", 0.8333, 0.3333, 0.4856], ["Si", 0.0, 0.6667, 0.4856], ["Si", 0.0, 0.1667, 0.4856], ["C", 0.1667, 0.6667, 0.4719], ["C", 0.3333, 0.0, 0.4719], ["C", 0.1667, 0.1667, 0.4719], ["C", 0.3333, 0.5, 0.4719], ["C", 0.5, 0.8333, 0.4719], ["C", 0.5, 0.3333, 0.4719], ["C", 0.6667, 0.6667, 0.4719], ["C", 0.8333, 0.0, 0.4719], ["C", 0.6667, 0.1667, 0.4719], ["C", 0.8333, 0.5, 0.4719], ["C", 0.0, 0.8333, 0.4719], ["C", 0.0, 0.3333, 0.4719], ["Si", 0.1667, 0.6667, 0.4309], ["Si", 0.3333, 0.0, 0.4309], ["Si", 0.1667, 0.1667, 0.4309], ["Si", 0.3333, 0.5, 0.4309], ["Si", 0.5, 0.8333, 0.4309], ["Si", 0.5, 0.3333, 0.4309], ["Si", 0.6667, 0.6667, 0.4309], ["Si", 0.8333, 0.0, 0.4309], ["Si", 0.6667, 0.1667, 0.4309], ["Si", 0.8333, 0.5, 0.4309], ["Si", 0.0, 0.8333, 0.4309], ["Si", 0.0, 0.3333, 0.4309], ["C", 1.0, 0.5, 0.4174], ["C", 0.1667, 0.8333, 0.4174], ["C", 0.0, 0.0, 0.4174], ["C", 0.1667, 0.3333, 0.4174], ["C", 0.3333, 0.6667, 0.4174], ["C", 0.3333, 0.1667, 0.4174], ["C", 0.5, 0.5, 0.4174], ["C", 0.6667, 0.8333, 0.4174], ["C", 0.5, 1.0, 0.4174], ["C", 0.6667, 0.3333, 0.4174], ["C", 0.8333, 0.6667, 0.4174], ["C", 0.8333, 0.1667, 0.4174], ["Si", 1.0, 0.5, 0.3763], ["Si", 0.1667, 0.8333, 0.3763], ["Si", 0.0, 0.0, 0.3763], ["Si", 0.1667, 0.3333, 0.3763], ["Si", 0.3333, 0.6667, 0.3763], ["Si", 0.3333, 0.1667, 0.3763], ["Si", 0.5, 0.5, 0.3763], ["Si", 0.6667, 0.8333, 0.3763], ["Si", 0.5, 1.0, 0.3763], ["Si", 0.6667, 0.3333, 0.3763], ["Si", 0.8333, 0.6667, 0.3763], ["Si", 0.8333, 0.1667, 0.3763], ["C", 0.1667, 0.6667, 0.3626], ["C", 0.3333, 0.0, 0.3626], ["C", 0.1667, 0.1667, 0.3626], ["C", 0.3333, 0.5, 0.3626], ["C", 0.5, 0.8333, 0.3626], ["C", 0.5, 0.3333, 0.3626], ["C", 0.6667, 0.6667, 0.3626], ["C", 0.8333, 0.0, 0.3626], ["C", 0.6667, 0.1667, 0.3626], ["C", 0.8333, 0.5, 0.3626], ["C", 0.0, 0.8333, 0.3626], ["C", 0.0, 0.3333, 0.3626], ["H", 0.1667, 0.6667, 0.3394], ["H", 0.3333, 0.0, 0.3394], ["H", 0.1667, 0.1667, 0.3394], ["H", 0.3333, 0.5, 0.3394], ["H", 0.5, 0.8333, 0.3394], ["H", 0.5, 0.3333, 0.3394], ["H", 0.6667, 0.6667, 0.3394], ["H", 0.8333, 0.0, 0.3394], ["H", 0.6667, 0.1667, 0.3394], ["H", 0.8333, 0.5, 0.3394], ["H", 0.0, 0.8333, 0.3394], ["H", 0.0, 0.3333, 0.3394], ["Si", 0.0011, 0.5023, 0.9998], ["Si", 0.1707, 0.8379, 0.0003], ["Si", 0.9983, 0.9945, 0.0015], ["Si", 0.1612, 0.3299, 0.9992], ["Si", 0.3349, 0.6713, 0.9986], ["Si", 0.3276, 0.1677, 0.0009], ["Si", 0.4933, 0.4966, 0.0005], ["Si", 0.6689, 0.8281, 0.0002], ["Si", 0.4994, 0.0028, 0.9998], ["Si", 0.6636, 0.3339, 0.9993], ["Si", 0.8385, 0.6673, 0.0], ["Si", 0.8309, 0.1605, 0.9995], ["C", 0.168, 0.6684, 0.0131], ["C", 0.3346, 0.0032, 0.014], ["C", 0.1622, 0.1659, 0.0143], ["C", 0.3285, 0.4999, 0.0129], ["C", 0.5025, 0.8352, 0.0126], ["C", 0.4978, 0.3326, 0.0136], ["C", 0.6665, 0.6619, 0.0134], ["C", 0.8319, 0.9968, 0.0139], ["C", 0.6672, 0.168, 0.0128], ["C", 0.8327, 0.4985, 0.0132], ["C", 0.0019, 0.8316, 0.0145], ["C", 0.9966, 0.3317, 0.0127], ["Si", 0.1669, 0.6668, 0.0543], ["Si", 0.3336, 0.0006, 0.0547], ["Si", 0.1657, 0.1667, 0.0549], ["Si", 0.3319, 0.4999, 0.0542], ["Si", 0.5004, 0.8336, 0.0542], ["Si", 0.4999, 0.3332, 0.0546], ["Si", 0.6668, 0.6656, 0.0545], ["Si", 0.8328, 0.9995, 0.0547], ["Si", 0.6669, 0.1671, 0.0542], ["Si", 0.833, 0.4995, 0.0544], ["Si", 0.0003, 0.8326, 0.055], ["Si", 0.9992, 0.3329, 0.0542], ["C", 0.1667, 0.5, 0.0682], ["C", 0.3333, 0.8333, 0.0682], ["C", 0.1667, 1.0, 0.0682], ["C", 0.3333, 0.3333, 0.0682], ["C", 0.5, 0.6667, 0.0682], ["C", 0.5, 0.1667, 0.0682], ["C", 0.6667, 0.5, 0.0682], ["C", 0.8333, 0.8333, 0.0682], ["C", 0.6667, 1.0, 0.0682], ["C", 0.8333, 0.3333, 0.0682], ["C", 0.0, 0.6667, 0.0682], ["C", 0.0, 0.1667, 0.0682], ["Si", 0.1667, 0.5, 0.1093], ["Si", 0.3333, 0.8333, 0.1093], ["Si", 0.1667, 1.0, 0.1093], ["Si", 0.3333, 0.3333, 0.1093], ["Si", 0.5, 0.6667, 0.1093], ["Si", 0.5, 0.1667, 0.1093], ["Si", 0.6667, 0.5, 0.1093], ["Si", 0.8333, 0.8333, 0.1093], ["Si", 0.6667, 1.0, 0.1093], ["Si", 0.8333, 0.3333, 0.1093], ["Si", 0.0, 0.6667, 0.1093], ["Si", 0.0, 0.1667, 0.1093], ["C", 0.1667, 0.6667, 0.123], ["C", 0.3333, 0.0, 0.123], ["C", 0.1667, 0.1667, 0.123], ["C", 0.3333, 0.5, 0.123], ["C", 0.5, 0.8333, 0.123], ["C", 0.5, 0.3333, 0.123], ["C", 0.6667, 0.6667, 0.123], ["C", 0.8333, 0.0, 0.123], ["C", 0.6667, 0.1667, 0.123], ["C", 0.8333, 0.5, 0.123], ["C", 0.0, 0.8333, 0.123], ["C", 0.0, 0.3333, 0.123], ["Si", 0.1667, 0.6667, 0.164], ["Si", 0.3333, 0.0, 0.164], ["Si", 0.1667, 0.1667, 0.164], ["Si", 0.3333, 0.5, 0.164], ["Si", 0.5, 0.8333, 0.164], ["Si", 0.5, 0.3333, 0.164], ["Si", 0.6667, 0.6667, 0.164], ["Si", 0.8333, 0.0, 0.164], ["Si", 0.6667, 0.1667, 0.164], ["Si", 0.8333, 0.5, 0.164], ["Si", 0.0, 0.8333, 0.164], ["Si", 0.0, 0.3333, 0.164], ["C", 1.0, 0.5, 0.1775], ["C", 0.1667, 0.8333, 0.1775], ["C", 0.0, 0.0, 0.1775], ["C", 0.1667, 0.3333, 0.1775], ["C", 0.3333, 0.6667, 0.1775], ["C", 0.3333, 0.1667, 0.1775], ["C", 0.5, 0.5, 0.1775], ["C", 0.6667, 0.8333, 0.1775], ["C", 0.5, 1.0, 0.1775], ["C", 0.6667, 0.3333, 0.1775], ["C", 0.8333, 0.6667, 0.1775], ["C", 0.8333, 0.1667, 0.1775], ["Si", 1.0, 0.5, 0.2186], ["Si", 0.1667, 0.8333, 0.2186], ["Si", 0.0, 0.0, 0.2186], ["Si", 0.1667, 0.3333, 0.2186], ["Si", 0.3333, 0.6667, 0.2186], ["Si", 0.3333, 0.1667, 0.2186], ["Si", 0.5, 0.5, 0.2186], ["Si", 0.6667, 0.8333, 0.2186], ["Si", 0.5, 1.0, 0.2186], ["Si", 0.6667, 0.3333, 0.2186], ["Si", 0.8333, 0.6667, 0.2186], ["Si", 0.8333, 0.1667, 0.2186], ["C", 0.1667, 0.6667, 0.2323], ["C", 0.3333, 0.0, 0.2323], ["C", 0.1667, 0.1667, 0.2323], ["C", 0.3333, 0.5, 0.2323], ["C", 0.5, 0.8333, 0.2323], ["C", 0.5, 0.3333, 0.2323], ["C", 0.6667, 0.6667, 0.2323], ["C", 0.8333, 0.0, 0.2323], ["C", 0.6667, 0.1667, 0.2323], ["C", 0.8333, 0.5, 0.2323], ["C", 0.0, 0.8333, 0.2323], ["C", 0.0, 0.3333, 0.2323], ["H", 0.1667, 0.6667, 0.2556], ["H", 0.3333, 0.0, 0.2556], ["H", 0.1667, 0.1667, 0.2556], ["H", 0.3333, 0.5, 0.2556], ["H", 0.5, 0.8333, 0.2556], ["H", 0.5, 0.3333, 0.2556], ["H", 0.6667, 0.6667, 0.2556], ["H", 0.8333, 0.0, 0.2556], ["H", 0.6667, 0.1667, 0.2556], ["H", 0.8333, 0.5, 0.2556], ["H", 0.0, 0.8333, 0.2556], ["H", 0.0, 0.3333, 0.2556], ["La", 0.587, 0.6266, 0.6643], ["Ti", 0.3319, 0.5452, 0.7299], ["O", 0.8177, 0.5233, 0.908], ["O", 0.4755, 0.3369, 0.902], ["O", 0.1484, 0.3217, 0.9631], ["La", 0.2379, 0.8622, 0.8101], ["O", 0.6967, 0.9367, 0.7379], ["O", 0.4664, 0.5511, 0.7577], ["La", 0.159, 0.489, 0.7927], ["La", 0.8696, 0.5278, 0.6623], ["O", 0.5617, 0.0473, 0.6899], ["La", 0.6047, 0.7473, 0.8552], ["La", 0.4952, 0.2148, 0.6609], ["O", 0.3086, 0.684, 0.7579], ["O", 0.6543, 0.8276, 0.6321], ["O", 0.8258, 0.1463, 0.9632], ["La", 0.0327, 0.1124, 0.9309], ["O", 0.9724, 0.0052, 0.6296], ["La", 0.0796, 0.4296, 0.8638], ["O", 0.8255, 0.8468, 0.6921], ["La", 0.0941, 0.6512, 0.7291], ["La", 0.3349, 0.824, 0.6617], ["O", 0.8529, 0.6688, 0.9642], ["O", 0.6699, 0.2359, 0.7473], ["La", 0.6578, 0.5785, 0.9341], ["La", 0.9709, 0.083, 0.8067], ["O", 0.7774, 0.7077, 0.7503], ["O", 0.2886, 0.0673, 0.6968], ["O", 0.6821, 0.3434, 0.6305], ["O", 0.8438, 0.1877, 0.6299], ["La", 0.6519, 0.3781, 0.8703], ["O", 0.1759, 0.3164, 0.8932], ["O", 0.6757, 0.8126, 0.9646], ["O", 0.3446, 0.6843, 0.9628], ["La", 0.5484, 0.7971, 0.7796], ["O", 0.8271, 0.6777, 0.6328], ["Ti", 0.7668, 0.1153, 0.8701], ["La", 0.4578, 0.0438, 0.7337], ["La", 0.6691, 0.2198, 0.7998], ["O", 0.6381, 0.9897, 0.8454], ["O", 0.3654, 0.4353, 0.7025], ["La", 0.597, 0.9094, 0.9335], ["O", 0.1847, 0.8502, 0.9649], ["O", 0.6455, 0.4571, 0.6873], ["O", 0.9365, 0.4363, 0.7062], ["La", 0.7652, 0.0288, 0.6633], ["O", 0.9481, 0.1459, 0.8533], ["O", 0.0921, 0.9534, 0.8233], ["O", 0.478, 0.986, 0.785], ["O", 0.9922, 0.9776, 0.9665], ["Ti", 0.8277, 0.8768, 0.7314], ["O", 0.4315, 0.6314, 0.8183], ["O", 0.068, 0.7319, 0.7758], ["O", 0.3138, 0.1747, 0.9658], ["La", 0.0743, 0.9403, 0.6624], ["O", 0.1372, 0.6252, 0.8285], ["O", 0.1534, 0.3996, 0.7419], ["O", 0.4526, 0.2356, 0.835], ["O", 0.0838, 0.7429, 0.6868], ["O", 0.3076, 0.1404, 0.6307], ["La", 0.8314, 0.3281, 0.9344], ["La", 0.2985, 0.5058, 0.9305], ["O", 0.6637, 0.5755, 0.8411], ["O", 0.003, 0.509, 0.9638], ["O", 0.8021, 0.0239, 0.9018], ["La", 0.1301, 0.4075, 0.6651], ["O", 0.6582, 0.3367, 0.9628], ["O", 0.1797, 0.022, 0.9028], ["O", 0.3333, 0.6541, 0.6321], ["La", 0.6159, 0.4434, 0.7379], ["La", 0.4131, 0.1283, 0.9309], ["O", 0.9871, 0.0309, 0.7491], ["O", 0.0174, 0.4962, 0.631], ["O", 0.9085, 0.2635, 0.7858], ["O", 0.6869, 0.4455, 0.7884], ["O", 0.5012, 0.0129, 0.9639], ["La", 0.4543, 0.4172, 0.8066], ["O", 0.9972, 0.183, 0.692], ["O", 0.1275, 0.5571, 0.9043], ["O", 0.6442, 0.1575, 0.8999], ["La", 0.8798, 0.2271, 0.7333], ["O", 0.1743, 0.3231, 0.6286], ["O", 0.4769, 0.4904, 0.965], ["La", 0.2273, 0.1653, 0.8645], ["O", 0.5017, 0.0097, 0.6309], ["O", 0.3018, 0.6508, 0.7002], ["La", 0.2075, 0.1953, 0.7244], ["O", 0.1998, 0.3186, 0.8164], ["O", 0.7599, 0.8463, 0.8075], ["La", 0.0534, 0.7089, 0.9306], ["O", 0.4006, 0.2309, 0.7525], ["O", 0.1656, 0.8313, 0.6303], ["O", 0.8245, 0.3082, 0.8552], ["O", 0.4931, 0.4772, 0.6302], ["La", 0.8523, 0.6915, 0.8008], ["O", 0.5328, 0.6885, 0.9038]]}, "definitions": "The barrier for holes is the channel's valence edge less the insulator's, and that for electrons is the insulator's conduction edge less the channel's. By our own rule, the glass's valence edge passes over one filled level for every 20 anions, which in oxides usually puts it 0.2 to 0.7 eV under the highest, and with nitrogen can put it further. Its conduction edge passes over up to as many empty levels that are spread over fewer than ten atoms.", "run_times": ["r²SCAN and HSE06 on the channel's crystal (8 atoms): 8 s on 16 vCPUs (Intel Xeon).", "melt, quench and vibrations of the glass with PET-MAD, 6 runs (92 atoms): 1,781 to 1,910 s each on 4 vCPUs (AMD EPYC).", "r²SCAN relaxation of the glass in the DFT code, 6 runs (92 atoms): 167 to 620 s each on 16 vCPUs (AMD EPYC).", "levels of the glass in the DFT code, once with HSE06 and twice with dielectric-dependent PBE0, 6 runs (92 atoms): 241 to 458 s each on 16 vCPUs (AMD EPYC, Intel Xeon).", "melt and quench of the insulator on the channel with PET-MAD, 10 runs (264 atoms): 790 to 2,253 s each on 16 vCPUs (AMD EPYC, Intel Xeon).", "r²SCAN relaxation of the stack in the DFT code, 10 runs (360 atoms): 262 to 537 s each on 16 vCPUs (Intel Xeon)."]}